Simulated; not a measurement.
{"formula": "MgGeAs2", "space_group": "I-42d", "property": "point defect", "of": {"defect": "Ge on As's site"}, "method": {"name": "HSE06 supercell at one k-point, with the atoms relaxed from where r²SCAN left them after a search in PBEsol, and corrected for its size, with r²SCAN's changes of energy in a larger supercell of 96 atoms", "program": "VASP 6.6.1, with our DFT code for the band gap and the permittivities, and pydefect 0.10.1 for the correction", "known_error": "This sort of defect wasn't checked systematically, but donors' levels deeper than 0.1 eV were 0.3 eV from measured ones on average, and anion vacancies' 0.5 eV; those tests had no larger supercell and no relaxation in the hybrid."}, "notes": ["Charges from +3 to −1 were calculated, in a supercell of 48 atoms whose images lie 10.9 Å apart. There, at one mean-value k-point, away from Γ, VASP relaxed 28 defect structures with PBEsol, and then, with r²SCAN, the best at each charge that the defect held. A relaxation stops, often at its first step in the second functional, once it is predicted to gain under 4 meV more in the first or 8 meV in the second, and that gain is counted. One that runs out of steps may have up to 50 meV left. The size correction (after Kumagai and Oba) uses a static permittivity of 11.9 to 12.5 by axis.", "Only the nearest neighbours are listed, so longer bonds may be left out.", "The remaining notes are on the crystal's structure and ground state.", "The gap in r²SCAN is typically 20 to 30% too narrow, by our tests."], "caution": "Some of these results are doubtful; see the notes after them.", "structure": {"cell": {"a": 5.962, "c": 11.097}, "sites": [["Mg", "4a", 0, 0, 0], ["Ge", "4b", 0, 0, 0.5], ["As", "8d", 0.2752, 0.25, 0.125]], "relaxed_in": "r²SCAN", "starting_structure": "a calculated one from the Materials Project"}, "values": {"host_band_gap_eV": 1.53, "stable_charges": [1, 0, -1], "transition_levels": [{"charges": "+1/0", "above_valence_band_eV": 0.03, "below_conduction_band_eV": 1.5}, {"charges": "0/-1", "above_valence_band_eV": 0.69, "below_conduction_band_eV": 0.83}], "capture_of_a_carrier": {"charge_before": 0, "captures": "electron", "zero_phonon_line_eV": 0.83, "relaxation_energy_eV": 0.23, "mean_phonon_energy_meV": 28, "huang_rhys_factor": 8.3, "classical_barrier_to_nonradiative_capture_eV": 0.39, "emission_peak_if_radiative_eV": 0.6, "emission_width_at_300_K_eV": 0.27}}, "ground_state": {"method": "r²SCAN", "program": "our DFT code", "energy_above_hull_meV_per_atom": 8, "magnetic_order": "none"}, "notes_on_the_results": {"notes": ["VASP then relaxed the perfect cell and six of the defect's structures in HSE06, on the same lattice. The perfect cell's atoms moved by up to 0.02 Å, which gained 0.01 eV, and the defect's structures were given the same moves beforehand. The valence-band top is the perfect cell's highest level, moved by r²SCAN's step from its k-point to the true top. The gap of 1.53 eV is HSE06's by our DFT code on r²SCAN's structure, plus the 0.02 eV by which relaxing widened it at the cell's k-point.", "With r²SCAN, VASP also relaxed the states that are stable or nearly so in a larger supercell, of 96 atoms whose images lie 13.8 Å apart, and corrected them likewise. That changed their energies by +0.11 eV at +1, −0.03 eV at 0 and −0.01 eV at −1. HSE06 wasn't run in that cell, and its energies at those charges are given the same changes.", "As the Fermi level rises through the gap, the defect's charge goes from +1 to 0, then −1. (+1/0) lies 0.03 eV above the valence-band top and 1.50 eV below the conduction-band bottom. (0/−1) lies 0.69 eV above the valence-band top and 0.83 eV below the conduction-band bottom.", "Counting from the valence-band top, the study from r²SCAN's energies, in HSE06's gap of 1.51 eV on r²SCAN's structure, has (0/−1) at 0.63 eV.", "At a charge of −1, it has 2 Ge at 2.41 Å and 2 Mg at 2.58 Å, where As had 2 Ge at 2.43 Å and 2 Mg at 2.62 Å. At a charge of 0, with one unpaired electron and 57% of the atoms' spin on one Ge, it has 2 Ge at 2.44 Å and 2 Mg at 2.68 to 2.74 Å, where As had 2 Ge at 2.43 Å and 2 Mg at 2.62 Å. At a charge of +1, it has 2 Ge at 2.42 to 2.50 Å, 1 Mg at 2.67 Å and 1 As at 2.79 Å, where As had 2 Ge at 2.43 Å and 2 Mg at 2.62 Å (of which 1 Mg is now 3.67 Å away), and lies 0.8 Å off the site.", "The defect's own relaxation in HSE06 gained 0.03 eV at +3, 0.04 eV at +2, 0.02 eV at +1, 0.02 eV at 0 and 0.00 eV at −1.", "At a charge of 0 the defect can capture an electron from the conduction-band bottom, which frees 0.83 eV. The atoms then move, by 2.1 amu^½ Å in mass-weighted distance, and give 0.23 eV to phonons, so the emission peaks at 0.60 eV. Of that relaxation, 0.04 eV is the correction for the cell's size, mostly for the ions' polarisation beyond it. The motion and its forces are only those within the cell. By the forces that set off that motion, the phonons' mean energy is 28 meV, and so the Huang–Rhys factor is 8.3. That makes the band 0.19 eV wide at half its height in the cold, and 0.27 eV at 300 K. The two states' parabolas cross 0.39 eV up, which is the classical barrier to capture without light. Any error in HSE06's gap passes into these energies. Stiff modes rule the phonons' mean energy, so the Huang–Rhys factor is a lower bound. In our one test, HSE06 put the emission of C in GaN 0.6 eV too low.", "The level (+1/0) lies so near the valence-band top that the charge +1 may not be stable."]}, "run_times": {"this_property": ["Our DFT code, r²SCAN single point (8 atoms, 75 k-points): 8 s on 4 vCPUs (AMD EPYC).", "Our DFT code, HSE06 single point with band energies (8 atoms, 75 k-points, bands at 5 k-points): 66 s on 16 vCPUs (AMD EPYC).", "Our DFT code, r²SCAN single point with band energies (8 atoms, 5×5×5 k-mesh, bands at 4 k-points): 11 s on 4 vCPUs (AMD EPYC).", "Our DFT code, r²SCAN DFPT Γ-point phonons, permittivity and Born charges with their ground state (8 atoms, 147 k-points, 8×8×8 k-mesh for the density and further k-points of its own for the field's response): 7.6 min on 4 vCPUs (Intel Xeon Platinum 8259CL).", "pydefect, finite-size charge corrections, 44 runs: 2 to 4 s each on 4 vCPUs, summing to 1.9 min.", "Its runs, timed or not, include those on the perfect crystal, and the semilocal search for the defect's structures."]}}